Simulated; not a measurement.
{"formula": "Li2MnBr4", "space_group": "Cmmm", "property": "magnetic ground state among collinear orders", "method": {"name": "r²SCAN+U (U = 1.7 eV on Mn)", "program": "dft", "known_error": "On oxides and halides with a U in our tests, it told rightly whether a magnet has a net moment or is an antiferromagnet in 158 of 184, missed measured ordered moments by 0.3 μB on average, and gave an order to 10 of 11 that really have none. Its competing phases and elements may have used one too. Put on one zero, their energies agreed within 0.13 meV per atom in nine of ten, but about one magnetic run in fifty ended in another state."}, "notes": ["The moments are spins alone, and a site's is that within a sphere whose radius is about 0.4 of its atom's shortest bond.", "A label such as Br1 counts that element's sites, in the structure's order.", "In our tests on five chlorides and bromides, the gap in r²SCAN with a U was up to 1.5 eV too narrow."], "caution": "Some of these results are doubtful; see the notes after them.", "structure": {"cell": {"a": 7.798, "b": 11.061, "c": 3.885}, "sites": [["Li", "4e", 0.25, 0.25, 0], ["Mn", "2c", 0.5, 0, 0.5], ["Br", "4g", 0.259, 0, 0], ["Br", "4j", 0, 0.2563, 0.5]], "relaxed_in": "r²SCAN+U (U = 1.7 eV on Mn)", "starting_structure": "a calculated one from the Materials Project"}, "values": {"magnetic_order": "antiferromagnetic", "kind_of_order_is_decided_in_this_method": true, "net_moment_μB_per_formula_unit": 0.0, "site_moments_μB": {"Mn": [4.57, -4.57], "Br1": [0.04, -0.04]}, "list_of_orders": [{"order": "the ground state's order (spins opposed in none of the Mn–Mn pairs at 3.89 Å and all at 6.77 Å)", "energy_meV_per_magnetic_atom": -1.0}, {"order": "spins opposed in none of the Mn–Mn pairs at 3.89 Å and half at 6.77 Å", "energy_meV_per_magnetic_atom": -0.8}, {"order": "parallel spins", "energy_meV_per_magnetic_atom": 0}, {"order": "spins opposed in all of the Mn–Mn pairs at 3.89 Å and none at 6.77 Å", "energy_meV_per_magnetic_atom": 0.2}]}, "ground_state": {"method": "r²SCAN+U", "program": "dft", "energy_above_hull_meV_per_atom": 3}, "notes_on_the_results": {"notes": ["By their coarse meshes of k-points, the list's energies can be several meV off.", "Spins are parallel out to 3.89 Å, and opposed in all of the Mn–Mn pairs at 6.77 Å and in none at 7.77 Å. The spins form alternating (010) layers, 5.5 Å apart.", "This is the lowest state found from six collinear starts. The list's distances and energies, per Mn, are from rougher runs with fewer k-points, on the structure relaxed from parallel spins. With the full k-points, and relaxed only where that promised a gain, this state lies 1.0 meV per Mn below parallel spins. Relaxing this order promised next to no gain, so its structure is the one to which the parallel start relaxed. The list leaves out further states, from +0.6 up."]}}